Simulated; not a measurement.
{"formula": "Na2In2B2P4O16(OH)2", "space_group": "P2_1/c", "property": "refractive index and optical absorption", "method": {"name": "r²SCAN by independent particles, moved to HSE06's gap, without excitons, local fields, phonons or spin–orbit coupling", "program": "dft", "known_error": "In our tests on 54 crystals with direct gaps over 1.2 eV, it missed the refractive index measured below the gap by 3% on average, while Abbe numbers were about a quarter too high, and absorption near the edge was often only half the measured."}, "notes": ["The onsets share the error of HSE06's gap. In our tests on 19 crystals other than halides to which it gave over 6 eV, HSE06 missed the measured gap, mostly an edge of absorption, by 0.65 eV on average, and was usually too narrow.", "The remaining notes are on the crystal's structure and ground state.", "The gap in r²SCAN is typically 20 to 30% too narrow, by our tests."], "caution": "The crystal's structure or ground state is in some doubt; see the notes after the results.", "values": {"refractive_index_at_long_wavelengths": 1.6, "electronic_permittivity": 2.56, "refractive_index_at_589_nm": 1.61, "refractive_index_at_589_nm_by_polarisation": {"along b": 1.6, "at 19° from a": 1.61, "at 51° from c": 1.62}, "birefringence_at_long_wavelengths": 0.017, "birefringence_at_589_nm": 0.017, "abbe_number": 78, "onset_of_direct_absorption_at_1_per_μm_eV": 7.03, "onset_above_band_gap_eV": 0.64, "onset_of_direct_absorption_at_10_per_μm_eV": 7.7, "direct_absorption_at_589_nm_per_μm": 0, "efficiency_of_an_ideal_solar_cell_0.5_μm_thick_by_direct_absorption_percent": 0.0}, "structure": {"cell": {"a": 5.184, "b": 16.823, "c": 8.98, "beta": 121.24}, "sites": [["Na", "4e", 0.0221, 0.1618, 0.1641], ["In", "4e", 0.4771, 0.6598, 0.7992], ["H", "4e", 0.2711, 0.0289, 0.5206], ["B", "4e", 0.3518, 0.5242, 0.2432], ["P", "4e", 0.2328, 0.6689, 0.078], ["P", "4e", 0.2609, 0.0873, 0.9326], ["O", "4e", 0.0164, 0.6357, 0.6197], ["O", "4e", 0.0588, 0.1993, 0.5795], ["O", "4e", 0.1487, 0.5861, 0.1248], ["O", "4e", 0.1777, 0.0132, 0.8115], ["O", "4e", 0.3432, 0.7199, 0.2405], ["O", "4e", 0.362, 0.0572, 0.1199], ["O", "4e", 0.4231, 0.0318, 0.6432], ["O", "4e", 0.487, 0.6588, 0.0398], ["O", "4e", 0.4852, 0.6329, 0.5665]], "relaxed_in": "r²SCAN", "starting_structure": "a measured one from the Crystallography Open Database"}, "ground_state": {"method": "r²SCAN", "program": "dft", "energy_above_hull_meV_per_atom": 0, "magnetic_order": "none"}, "notes_on_the_results": {"notes": ["Every transition is moved up by 1.21 eV, which makes the least direct gap 6.39 eV, as in HSE06. That is also its band gap, to within 0.02 eV.", "The transition across r²SCAN's least direct gap, at Γ, is weak: its Kane energy 2|p|²/m is 0.03 eV, as a mean over polarisations. That is summed over the 2 transitions within about 0.03 eV of the lowest. The first transition at that point whose mean Kane energy is 1 eV or more lies 1.23 eV higher.", "Direct absorption that is under 1 per μm, but can still matter in a thick piece, begins at the least direct gap of 6.39 eV.", "Some polarisation reaches 1 per μm at 6.96 eV, and at 7.11 eV all of them do, a spread of 0.15 eV. The first polarisation lies at 19° from a and the last along b, 90° apart.", "Up to 13 eV, the mean ε₂, smoothed by 0.1 eV, has peaks of 1.1 at 8.1 eV and 3.0 at 12.4 eV.", "The remaining notes are on the crystal's structure and ground state.", "Learned potentials relaxed some other structures of this formula and put them higher, and DFT didn't calculate them, so one may still be lower."]}, "run_times": {"this_property": ["HSE06 single point with band energies (60 atoms, 10 k-points, bands at 7 k-points): 62 s on 32 vCPUs (AMD EPYC).", "r²SCAN single point with independent-particle optics (60 atoms, 24 k-points, 335 bands, k·p interpolation between the k-points): 1.7 min on 16 vCPUs (AMD EPYC).", "r²SCAN single point with independent-particle optics (60 atoms, 24 k-points, 1 k-point for the optics, 102 empty bands): 45 s on 16 vCPUs (AMD EPYC).", "Together these used 72 vCPU-minutes."]}}